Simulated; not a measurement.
{"formula": "MgNiAl2", "space_group": "Pnma", "property": "plasma frequency and Fermi velocity", "method": {"name": "r²SCAN", "program": "The DFT code and BoltzTraP2 26.3.1", "known_error": "In our tests on 28 metals, its plasma frequencies missed the measured ones by 13% in the median and were mostly too high, most of all in the magnets Fe and FeSn, at 1.7 and 2.6 times the measured."}, "notes": ["BoltzTraP2 interpolated the bands from 3458 irreducible k-points. The sums over the Fermi surface are at 300 K, without spin–orbit coupling. The plasma frequency is Drude's, unscreened. All electrons are taken to have one mean free path λ, which isn't calculated. Correlations that make electrons heavier are left out."], "structure": {"cell": {"a": 14.057, "b": 7.129, "c": 4.937}, "sites": [["Mg", "4c", 0.1077, 0.25, 0.2466], ["Mg", "4c", 0.3639, 0.25, 0.5469], ["Ni", "4c", 0.1885, 0.25, 0.7622], ["Ni", "4c", 0.4308, 0.25, 0.0411], ["Al", "8d", 0.0389, 0.0588, 0.7406], ["Al", "8d", 0.2111, 0.5571, 0.5515]], "relaxed_in": "r²SCAN", "starting_structure": "a calculated one from the Alexandria database"}, "values": {"plasma_frequency_eV": 2.37, "rms_fermi_velocity_1e5_m_per_s": 3.88, "resistivity_times_mean_free_path_1e-16_ohm_m2": 38.2, "lowest_plasma_frequency_eV": 2.16, "highest_plasma_frequency_eV": 2.55, "resistivity_times_mean_free_path_along_best_axis_1e-16_ohm_m2": 35.3, "resistivity_times_mean_free_path_along_worst_axis_1e-16_ohm_m2": 40.2}, "ground_state": {"method": "r²SCAN", "program": "dft", "energy_above_hull_meV_per_atom": 22, "magnetic_order": "none"}, "notes_on_the_results": {"notes": ["The plasma frequency is 2.55 eV along c, 2.37 along a and 2.16 along b, with a root mean square of 2.37. On their own k-mesh, these sums have 0.22 states per eV and atom at the Fermi level.", "The resistivity times λ is 35.3 × 10⁻¹⁶ Ω m² along c, 39.6 along b and 40.2 along a, with a harmonic mean of 38.2."]}, "run_times": {"this_property": ["r²SCAN single point with band energies, 18 runs (32 atoms, 96 k-points): from 32 s (bands at 42 k-points) to 5.4 min (bands at 576 k-points) on 16 vCPUs, summing to 36 min.", "BoltzTraP2, band interpolation and Boltzmann transport, 5 runs (32 atoms): from 4 s (10 bands, 42 irreducible k-points) to 12 s (12 bands, 1,285 irreducible k-points) on 4 vCPUs (AMD EPYC), summing to 29 s.", "BoltzTraP2, band interpolation and Boltzmann transport (32 atoms, 13 bands, 3,458 irreducible k-points): 74 s on 32 vCPUs (AMD EPYC).", "Together these used 10 vCPU-hours."]}}